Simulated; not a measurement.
{"formula": "Bi12TiO20", "space_group": "I23", "property": "a calculation that gave no result", "of": {"calculation": "a search for hops in a learned potential", "settings": {"ion": "Bi", "by": "vacancy"}}, "method": {"name": "a search for hops in a learned potential, for the crystal as relaxed in r²SCAN", "program": "UPET 0.3.1, and the DFT code"}, "notes": ["The remaining notes are on the crystal's structure and ground state.", "With spin–orbit coupling a gap in r²SCAN is usually too narrow, so it needn't be nearer the real one than the gap without."], "caution": "The crystal's structure or ground state is in some doubt; see the notes after the results.", "structure": {"cell": {"a": 10.216}, "sites": [["Bi", "24f", 0.0159, 0.1769, 0.3189], ["Ti", "2a", 0, 0, 0], ["O", "8c", 0.1932, 0.1932, 0.1932], ["O", "8c", 0.3967, 0.3967, 0.3967], ["O", "24f", 0.0125, 0.3667, 0.7479]], "relaxed_in": "r²SCAN", "starting_structure": "a calculated one from the Materials Project"}, "ground_state": {"method": "r²SCAN", "program": "dft", "energy_above_hull_meV_per_atom": 0, "magnetic_order": "none"}, "notes_on_the_results": {"notes": ["No barrier is given for Bi by vacancies, since in the learned potential PET-MAD the defect relaxes in ways that differ by 0.69 eV on like sites. So DFT had no sound path to calculate. The search ran in the learned potential PET-MAD, in a supercell of 66 atoms that repeats every 10.2 Å, with the crystal's lattice held. The vacancy and its saddles were then relaxed again in a cell of 264 atoms (17.7 Å), whose energies are given. The potential has no notion of charge. Energies are counted from the vacancy's lowest form. The lowest hops are one of 3.73 Å, with its saddle at 0.91 eV in the smaller cell; one of 3.85 Å along ⟨201⟩, at 1.67 eV; one of 3.79 Å along ⟨211⟩, at 2.55 eV in the smaller cell. A saddle that is given only for the smaller cell couldn't be followed into the larger. Of 8 candidate hops, 3 were followed to a saddle. As the potential relaxes them, without DFT, the hops that it followed to a saddle cross the crystal along ⟨111⟩ at 0.91 eV, which fails a check and may be far off. That figure doesn't count as a value. Every barrier, place, length and energy here, but the perfect crystal's, comes from structures that the learned potential relaxed and DFT didn't. Within one search, any second potential only recalculates the energies, with no atom moved, and its figures aren't given here.", "The remaining notes are on the crystal's structure and ground state.", "The ground state's band edges weren't searched for again with spin–orbit coupling, so its gap with that may be too wide.", "Without spin–orbit coupling, a wide gap in r²SCAN of an oxide of Bi is typically within about 10% of the measured edge of absorption."]}, "run_times": {"this_calculation": ["The learned potential PET-MAD, relaxations and nudged elastic bands for a vacancy's hops, then single points of the smaller cell in PET-OMat (65 atoms, at least 3 paths, minima and saddles relaxed again with 263 atoms): 37 min on 16 vCPUs (Intel Xeon)."]}}